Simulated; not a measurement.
{"formula": "Sc4Ni3Si", "space_group": "Pmm2", "property": "orbital make-up of the electronic states", "method": {"name": "r²SCAN, with Löwdin's projections of the states", "program": "our DFT code", "known_error": "In our tests on 61 crystals, our DFT code and VASP agreed within 0.05 eV on a centre and 1 point on a share nine times in ten, but another choice of orbitals often changes a share by 10 to 60% of itself, and typically moves a centre by 0.1 eV, or by 0.3 for an early metal's d and 0.7 for a metal's p."}, "notes": ["Our DFT code projects the states on free atoms' orbitals, made orthogonal by Löwdin's method, and our own script averages over energy, so counts and shares are approximate.", "A shell's centre is the mean energy of the middle 80% of its filled states, over all its element's atoms, and its marks are the means around their 10% and 90% points. Its count includes its share of the bonds, so a formally empty shell has one too.", "Energies are from the Fermi level, and states are counted down to −12 eV, or −17 for Sc 3d and Si 3p. A shell may have gaps between its marks, so its centre is a mean and needn't be a level. Weight in a distant band can pull a mark far out, and the centre too.", "Densities of states are of both spins, and are converged to about 5%, except beside narrow peaks and in dips. Those at the Fermi level are averaged over about 0.1 eV, so beside a steep edge they take in its tail.", "The rest of the states lies in shells that aren't named, such as most elements' outer s, or in no orbital, as between the atoms. Most metals' empty p shells aren't projected on, so their neighbours' counts and shares take in part of that weight.", "The d shell of Sc is wide enough to take in part of the neighbours' states, so its weight in the filled states and at the Fermi level can be too high."], "structure": {"cell": {"a": 3.429, "b": 4.028, "c": 9.783}, "sites": [["Sc", "1a", 0, 0, 0], ["Sc", "1b", 0, 0.5, 0.3003], ["Sc", "1c", 0.5, 0, 0.5098], ["Sc", "1d", 0.5, 0.5, 0.7812], ["Ni", "1a", 0, 0, 0.7217], ["Ni", "1b", 0, 0.5, 0.5733], ["Ni", "1c", 0.5, 0, 0.2151], ["Si", "1d", 0.5, 0.5, 0.0785]], "relaxed_in": "r²SCAN", "starting_structure": "a calculated one from the Alexandria database"}, "values": {"filled_shells": {"Sc 3d": {"electrons_per_atom": 1.9, "centre_eV": -1.92, "lower_mark_eV": -4.1, "upper_mark_eV": -0.3}, "Ni 3d": {"electrons_per_atom": 8.9, "centre_eV": -2.07, "lower_mark_eV": -3.0, "upper_mark_eV": -1.2}, "Si 3p": {"electrons_per_atom": 3.3, "centre_eV": -2.87, "lower_mark_eV": -4.7, "upper_mark_eV": -0.7}}, "states_at_the_fermi_level_per_eV_per_atom": 0.89, "mean_states_per_eV_per_atom_in_ranges_from_the_fermi_level": {"−1.5 to 0 eV": 0.99, "−0.3 to 0 eV": 0.71, "0 to 0.3 eV": 0.8, "0 to 1.5 eV": 0.88}, "shares_at_the_fermi_level_percent": {"Sc 3d": 55, "Ni 3d": 15, "Si 3p": 7, "the rest": 23}, "states_at_the_fermi_level_per_eV_per_atom_of_its_element": {"Sc 3d": 0.99, "Ni 3d": 0.36, "Si 3p": 0.47}}, "ground_state": {"method": "r²SCAN", "program": "our DFT code", "energy_above_hull_meV_per_atom": 53, "magnetic_order": "none"}, "notes_on_the_results": {"notes": ["Within 1.5 eV of the Fermi level the density of states, per eV and atom and averaged over about 0.1 eV, is highest (2.36) at −1.45 eV. Within 1.5 eV of the Fermi level it is lowest (0.48) at −0.35 eV."]}, "run_times": {"this_property": ["Our DFT code, r²SCAN single point with density of states (8 atoms, 360 k-points, 2,128-point k-mesh for the density of states): 41 s on 16 vCPUs (AMD EPYC)."]}}